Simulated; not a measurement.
{"molecule": "YCp2", "what": "How bis(cyclopentadienyl)yttrium ionises, takes up an electron and breaks into ions, in the gas", "formula": "C10H10Y", "ligands": {"Cp": "cyclopentadienyl"}, "about": "Each species is calculated as one molecule in vacuum, in its lowest form found. Molecules are chosen to fill series, and some have never been made.", "series": ["The ions of MCp2, in the gas", "The ions of YX2, in the gas", "The ions of YCpₙ, in the gas", "Ions by the loss of Cp from MCp2, in the gas", "Ions by the loss of X from YX2, in the gas", "Ions by the loss of Cp from YCpₙ, in the gas"], "method": {"program": "PySCF 2.15.1, with density fitting. Our own code converges most of its orbitals, by direct minimisation, moves the atoms, and does some of its sums in a faster order.", "structures": "Relaxed in ωB97X-D3(BJ) and def2-TZVP (def2-SVP on C and H past 12 atoms), with core potentials beyond Kr, and with diffuse s and p functions for an anion. Differences of its forces gave the harmonic vibrations. Hirshfeld's charges and spins rest on spherical, spin-restricted Hartree–Fock atoms in their ground configurations, with fractional fillings.", "search": "A neutral's shapes, conformers and spins were searched with the learned potential OrbMol-v2, and then with DFT. Each ion was relaxed in its likely spins, first in def2-SVP, from the neutral's structure, from forms that the potential proposed and, with up to 8 atoms, from stretched and bent ones. It's the lowest form that any start reached, even if its bonds changed. Other isomers weren't searched for, and may lie lower.", "energies": "Differences of single points on those structures, with all electrons and scalar relativity (X2C), in x2c-TZVPPall with diffuse s, p and d functions (on H, x2c-TZVPall with a diffuse s). Each electronic state is the lowest found in ωB97X-D3(BJ), and the other methods start from it. Open shells are unrestricted, and so is a singlet where that was found to lower it. The main method is ωB97M-V, whose VV10 term is added after convergence, and B2GP-PLYP is a double hybrid. Each species has the spin that is lowest in ωB97M-V, unless all three other functionals put another lower. PBE0, and r²SCAN more so, tend to spread a hole or an extra electron too widely, which makes such ions too stable. An anion counts only if it holds its electron, in ωB97M-V and at its own structure, since the energy of one that doesn't depends on the basis.", "shared_terms": "Every method's value includes the same spin–orbit shift, from two-component X2C with Boettger's screening, in a split-valence basis, with 30% exact and 70% non-collinear Slater exchange, whose spin part is scaled where a transition metal's spin would otherwise change. In tests that scaling itself lowered a state by up to 0.14 eV (2% of an ionisation energy), and which states had it isn't recorded. The shift can also miss much of a degenerate level's lowering, which matters most in small radicals of heavy metals. Adiabatic values and thresholds are for 0 K, with the same unscaled zero-point energies. Vertical ones have none. An affinity is positive where the anion lies below the neutral.", "neutrals_whose_search_was_refined_in_PBE0-D3(BJ)_in_dft": ["YCp2", "Cp"]}, "checks_against_measurements": ["On 24 measured vertical ionisation energies of transition metals' compounds (d⁰ and d¹⁰ halides and oxides, metallocenes and two carbonyls), ωB97M-V is off by a mean of 0.22 eV (2.3%), which passes the limit of 5% that was set beforehand, as do its trends. It had no case like this one, so this counts as unchecked.", "On 23 measured adiabatic ionisation energies of transition metals' compounds (small oxides, carbonyls, Cp compounds and three monofluorides), ωB97M-V is off by a mean of 0.22 eV (2.9%), which passes the limit of 5% that was set beforehand, as do its trends. It had no case like this one, so this counts as unchecked.", "On 36 measured adiabatic electron affinities of transition metals' compounds (mostly oxides and carbonyls, with only two halides), ωB97M-V is off by a mean of 0.20 eV (9.8%), which passes the limit of 12% that was set beforehand, as do its trends. It had no case like this one, so this counts as unchecked.", "On 14 measured vertical detachment energies (two thirds of them of metal halides' closed-shell anions), ωB97M-V is off by a mean of 0.13 eV (2.7%), but that is too few to judge. It gave no value for 1 more. Its mean signed error is -2.0%, and its largest is 0.22 eV. Its differences between related molecules are 17% off, and 5 of the 5 that are clearly not zero have the right sign. The other methods' mean errors are PBE0-D3(BJ) 11.1% on 14, r²SCAN-D4 15.0% on 14, B2GP-PLYP-D3(BJ) 5.4% on 14, CCSD(T) 1.2% on 14.", "On 16 measured thresholds of dissociative ionisation (of halomethanes, three hydrides and three carbonyls), ωB97M-V is off by a mean of 0.25 eV (2.1%), which passes the limit of 3% that was set beforehand, as do its trends. It had no case like this one, so this counts as unchecked.", "Vertical affinities and the other thresholds have no check of their own."], "check_of_the_search": "120 of these molecules, of up to 25 atoms, were drawn at random and calculated again from other starts, with twice the search. Of 63 main-group ones, 59 kept their ionisation energies and adiabatic affinity within 0.05 eV (about 0.5% of an ionisation energy), and in 1 a value changed by over 0.2 eV or only one search found the ion. Of 57 with a transition metal, 54 kept their ionisation energies and adiabatic affinity within 0.05 eV (about 0.5% of an ionisation energy), and in none a value changed by over 0.2 eV or only one search found the ion.", "check_in_a_second_code": "Psi4 1.11 repeated ωB97M-V's single points for 56 small molecules drawn at random, from its own first guess and with no search for the electronic state. Of 99 adiabatic ionisation energies and affinities, 88 agree within 0.02 eV (about 0.2% of an ionisation energy, or 1% of an affinity), and 9 differ by over 0.1 eV. In 8 of those Psi4's total energies are the higher, as they would be if it stopped in a higher state. The median difference is 0.3 meV. ", "doubts": ["Some of these results are doubtful; see the notes after them."], "ionisation": {"vertical_ionisation_energy": {"eV": {"ωB97M-V": 4.69, "PBE0-D3(BJ)": 4.74, "r²SCAN-D4": 4.79, "B2GP-PLYP-D3(BJ)": 4.72}, "agreement": "They agree on its sign, and span 0.10 eV (2% of ωB97M-V's).", "of_which_eV": {"spin–orbit": 0.0}}, "adiabatic_ionisation_energy": {"eV": {"ωB97M-V": 4.67, "PBE0-D3(BJ)": 4.72, "r²SCAN-D4": 4.79, "B2GP-PLYP-D3(BJ)": 4.72}, "agreement": "They agree on its sign, and span 0.12 eV (3% of ωB97M-V's).", "of_which_eV": {"zero-point": 0.02, "spin–orbit": 0.0}}, "the_ion's_relaxation_from_the_neutral's_structure_in_ωB97M-V_eV": -0.04, "the_orbital_that_is_emptied_in_ωB97M-V": {"percent_on": {"Y 5s": 50, "Y 4d": 33, "C 2p": 5, "beyond the free atoms' filled and partly filled shells": 12}, "rms_radius_Å": 2.1, "without_that_electron_it_is_a": "singlet"}}, "attachment": {"vertical_electron_affinity": {"eV": {"ωB97M-V": 0.17, "PBE0-D3(BJ)": 0.3, "r²SCAN-D4": 0.38, "B2GP-PLYP-D3(BJ)": 0.2}, "agreement": "They agree on its sign, and span 0.21 eV (124% of ωB97M-V's).", "of_which_eV": {"spin–orbit": 0.01}}, "adiabatic_electron_affinity": {"eV": {"ωB97M-V": 0.31, "PBE0-D3(BJ)": 0.38, "r²SCAN-D4": 0.47, "B2GP-PLYP-D3(BJ)": 0.32}, "agreement": "They agree on its sign, and span 0.16 eV (52% of ωB97M-V's).", "of_which_eV": {"zero-point": 0.05, "spin–orbit": 0.01}}, "anion's_vertical_detachment_energy": {"eV": {"ωB97M-V": 0.31, "PBE0-D3(BJ)": 0.39, "r²SCAN-D4": 0.48, "B2GP-PLYP-D3(BJ)": 0.32}, "agreement": "They agree on its sign, and span 0.17 eV (55% of ωB97M-V's).", "of_which_eV": {"spin–orbit": 0.01}}, "the_ion's_relaxation_from_the_neutral's_structure_in_ωB97M-V_eV": -0.09, "the_extra_electron's_orbital_in_the_relaxed_anion_in_ωB97M-V": {"percent_on": {"Y 5s": 50, "Y 4d": 20, "beyond the free atoms' filled and partly filled shells": 25}, "rms_radius_Å": 3.1, "note": "One of the two states is a broken-symmetry singlet, which can make this orbital too local.", "without_that_electron_it_is_a": "doublet"}}, "breaking": {"a_threshold_is": "The least energy that an electron has to bring, for two parts at rest in their lowest forms. An ion can appear later than that, since no barrier or rate of breaking is calculated, and attachment happens only at the molecule's resonances, which aren't calculated either. A negative threshold means that the step gives out energy. To break a bond into neutrals or an ion pair, an electron usually has to excite the molecule first, which can take several eV more than the energy given. Only the breaks that are listed were calculated, and another, such as one within a ligand or the loss of H2 or HX, may need less.", "breaks": [{"parts": [{"species": "YCp", "name": "(cyclopentadienyl)yttrium", "spins": {"YCp": "singlet", "YCp⁺": "doublet", "YCp⁻": "doublet"}, "in_ωB97M-V_eV": {"adiabatic ionisation energy": 5.55, "adiabatic electron affinity": 0.32}}, {"species": "Cp", "name": "cyclopentadienyl radical", "spins": {"Cp": "doublet", "Cp⁺": "triplet", "Cp⁻": "singlet"}, "in_ωB97M-V_eV": {"adiabatic ionisation energy": 8.32, "adiabatic electron affinity": 1.78}}], "thresholds": [{"bond dissociation energy at 0 K": "YCp2 → YCp + Cp", "eV": {"ωB97M-V": 4.1, "PBE0-D3(BJ)": 4.28, "r²SCAN-D4": 4.46, "B2GP-PLYP-D3(BJ)": 4.26}, "agreement": "They agree on its sign, and span 0.36 eV (9% of ωB97M-V's).", "of_which_eV": {"zero-point": -0.16, "spin–orbit": 0.0}}, {"dissociative ionisation": "e⁻ + YCp2 → YCp⁺ + Cp + 2 e⁻", "eV": {"ωB97M-V": 9.65, "PBE0-D3(BJ)": 9.59, "r²SCAN-D4": 9.54, "B2GP-PLYP-D3(BJ)": 9.76}, "agreement": "They agree on its sign, and span 0.22 eV (2% of ωB97M-V's).", "of_which_eV": {"zero-point": -0.15, "spin–orbit": 0.0}, "dissociation_energy_of_YCp2⁺_into_these_in_ωB97M-V_eV": 4.97}, {"dissociative ionisation": "e⁻ + YCp2 → YCp + Cp⁺ + 2 e⁻", "eV": {"ωB97M-V": 12.42, "PBE0-D3(BJ)": 12.52, "r²SCAN-D4": 12.66, "B2GP-PLYP-D3(BJ)": 12.44}, "agreement": "They agree on its sign, and span 0.24 eV (2% of ωB97M-V's).", "of_which_eV": {"zero-point": -0.08, "spin–orbit": 0.0}, "dissociation_energy_of_YCp2⁺_into_these_in_ωB97M-V_eV": 7.74}, {"dissociative attachment": "e⁻ + YCp2 → YCp⁻ + Cp", "eV": {"ωB97M-V": 3.78, "PBE0-D3(BJ)": 3.66, "r²SCAN-D4": 3.54, "B2GP-PLYP-D3(BJ)": 3.95}, "agreement": "They agree on its sign, and span 0.41 eV (11% of ωB97M-V's).", "of_which_eV": {"zero-point": -0.22, "spin–orbit": -0.02}, "dissociation_energy_of_YCp2⁻_into_these_in_ωB97M-V_eV": 4.09}, {"dissociative attachment": "e⁻ + YCp2 → YCp + Cp⁻", "eV": {"ωB97M-V": 2.32, "PBE0-D3(BJ)": 2.55, "r²SCAN-D4": 2.77, "B2GP-PLYP-D3(BJ)": 2.42}, "agreement": "They agree on its sign, and span 0.45 eV (19% of ωB97M-V's).", "of_which_eV": {"zero-point": -0.15, "spin–orbit": 0.0}, "dissociation_energy_of_YCp2⁻_into_these_in_ωB97M-V_eV": 2.63}, {"ion pair": "e⁻ + YCp2 → YCp⁺ + Cp⁻ + e⁻", "eV": {"ωB97M-V": 7.87, "PBE0-D3(BJ)": 7.86, "r²SCAN-D4": 7.85, "B2GP-PLYP-D3(BJ)": 7.92}, "agreement": "They agree on its sign, and span 0.07 eV (1% of ωB97M-V's).", "of_which_eV": {"zero-point": -0.14, "spin–orbit": 0.0}}]}], "notes": ["In ωB97M-V the lowest dissociative ionisation here is e⁻ + YCp2 → YCp⁺ + Cp + 2 e⁻, at 9.65 eV. It's the lowest in the other methods too.", "In ωB97M-V the lowest dissociative attachment here is e⁻ + YCp2 → YCp + Cp⁻, at 2.32 eV. It's the lowest in the other methods too."]}, "structures": [{"species": "YCp2", "spin": "doublet", "⟨S²⟩_in_ωB97M-V": 0.75, "in_ωB97X-D3(BJ)": {"parts": [{"part": "Y", "count": 1, "Hirshfeld_charge_e": 0.32, "Hirshfeld_spin": 0.84}, {"part": "Cp", "count": 2, "distances_Å": {"Y–C": [2.606, 2.607, 2.61, 2.619, 2.619]}, "Hirshfeld_charge_e": -0.16, "Hirshfeld_spin": 0.08}], "angles_degrees": {"Cp–Y–Cp": [136]}, "zero_point_energy_eV": 4.59, "atoms_Å": "Y 0.000 0.000 0.000; C 0.306 0.265 -2.575; C 0.635 -1.083 -2.289; C 1.831 -1.088 -1.524; C 2.237 0.256 -1.336; C 1.291 1.094 -1.981; H -0.552 0.606 -3.156; H 0.081 -1.962 -2.621; H 2.354 -1.973 -1.158; H 3.129 0.589 -0.803; H 1.328 2.183 -2.033; C -2.520 0.557 -0.358; C -2.457 -0.104 0.895; C -1.757 0.735 1.798; C -1.389 1.917 1.104; C -1.863 1.807 -0.227; H -3.005 0.180 -1.260; H -2.889 -1.078 1.127; H -1.550 0.517 2.846; H -0.858 2.771 1.526; H -1.751 2.557 -1.012"}}, {"species": "YCp2⁺", "spin": "singlet", "starts_relaxed": {"by the learned potential": 26, "by DFT": 2}, "in_ωB97X-D3(BJ)": {"parts": [{"part": "Y", "count": 1, "Hirshfeld_charge_e": 0.88}, {"part": "Cp", "count": 2, "distances_Å": {"Y–C": [2.539, 2.539, 2.55, 2.558, 2.56]}, "Hirshfeld_charge_e": 0.06}], "angles_degrees": {"Cp–Y–Cp": [139]}, "zero_point_energy_eV": 4.614, "atoms_Å": "Y 0.000 0.000 0.000; C 0.332 0.271 -2.503; C 0.646 -1.082 -2.217; C 1.824 -1.103 -1.419; C 2.237 0.241 -1.217; C 1.312 1.091 -1.880; H -0.497 0.621 -3.120; H 0.102 -1.957 -2.582; H 2.351 -1.995 -1.075; H 3.133 0.563 -0.680; H 1.370 2.180 -1.943; C -2.461 0.530 -0.324; C -2.380 -0.133 0.929; C -1.656 0.701 1.823; C -1.300 1.887 1.123; C -1.797 1.782 -0.202; H -2.983 0.166 -1.211; H -2.829 -1.099 1.174; H -1.462 0.495 2.879; H -0.773 2.747 1.543; H -1.715 2.542 -0.980"}}, {"species": "YCp2⁻", "spin": "singlet", "⟨S²⟩_in_ωB97M-V": 0.22, "spins_relaxed": ["singlet", "triplet"], "electronic_energies_of_other_low_spins_over_this_one_eV": {"triplet": {"ωB97M-V": 0.22, "PBE0-D3(BJ)": 0.04, "r²SCAN-D4": 0.02, "B2GP-PLYP-D3(BJ)": 0.12}}, "starts_relaxed": {"by the learned potential": 44, "by DFT": 4}, "in_ωB97X-D3(BJ)": {"parts": [{"part": "Y", "count": 1, "Hirshfeld_charge_e": -0.08, "Hirshfeld_spin": 0.0}, {"part": "Cp", "count": 2, "distances_Å": {"Y–C": [2.646, 2.657, 2.664, 2.664, 2.669]}, "Hirshfeld_charge_e": -0.46, "Hirshfeld_spin": 0.0}], "angles_degrees": {"Cp–Y–Cp": [129]}, "zero_point_energy_eV": 4.538, "atoms_Å": "Y 0.000 0.000 0.000; C 0.214 0.342 -2.626; C 0.619 -0.995 -2.393; C 1.842 -0.960 -1.676; C 2.191 0.395 -1.463; C 1.178 1.203 -2.041; H -0.695 0.655 -3.143; H 0.081 -1.893 -2.699; H 2.395 -1.829 -1.316; H 3.067 0.756 -0.923; H 1.149 2.294 -2.039; C -2.508 0.689 -0.486; C -2.546 0.055 0.783; C -1.856 0.881 1.702; C -1.399 2.030 1.009; C -1.808 1.915 -0.342; H -2.943 0.301 -1.409; H -3.004 -0.910 1.002; H -1.670 0.654 2.753; H -0.823 2.851 1.438; H -1.602 2.633 -1.138"}}], "notes_on_the_results": {"doubts": ["In ωB97M-V, YCp2⁻ is a mixture of spins (⟨S²⟩ is 0.22, against 0.00 for a pure singlet), and no energy is corrected for that.", "The methods disagree on the spin of YCp: the triplet is lower in r²SCAN-D4, by up to 0.21 eV. The relaxed YCp is taken as the singlet in every method.", "In ωB97M-V, YCp2⁻ at the neutral's structure is a mixture of spins (⟨S²⟩ is 0.45, against 0.00 for a pure singlet), and no energy is corrected for that."]}, "run_times": ["ωB97X-D3(BJ) relaxations of a neutral species, with its vibrations, and its single points in four functionals and with spin–orbit coupling, and its ions at that structure, its Hartree–Fock orbitals and its dipole in small fields, in PySCF (21 atoms): 1,751 s on 16 vCPUs (AMD EPYC).", "search over the ions' shapes, conformers and spins, with the learned potential OrbMol-v2, 3 runs (10 to 21 atoms): 22 to 200 s each on 4 vCPUs (AMD EPYC).", "ωB97X-D3(BJ) relaxations of a cation, with its vibrations, and its single points in four functionals and with spin–orbit coupling, in PySCF (21 atoms): 705 s on 16 vCPUs (AMD EPYC).", "ωB97X-D3(BJ) relaxations of an anion, with its vibrations, and its single points in four functionals and with spin–orbit coupling, in PySCF (21 atoms): 2,711 s on 16 vCPUs (Intel Xeon).", "search over shapes, conformers and spins, with the learned potential OrbMol-v2 (11 atoms): 32 s on 4 vCPUs (AMD EPYC).", "ωB97X-D3(BJ) relaxations of a neutral species, with its vibrations, and its single points in four functionals and with spin–orbit coupling, and its ions at that structure, its Hartree–Fock orbitals and its dipole in small fields, in PySCF (11 atoms): 836 s on 8 vCPUs (AMD EPYC).", "ωB97X-D3(BJ) relaxations of a cation, with its vibrations, and its single points in four functionals and with spin–orbit coupling, in PySCF (11 atoms): 831 s on 8 vCPUs (AMD EPYC).", "ωB97X-D3(BJ) relaxations of an anion, with its vibrations, and its single points in four functionals and with spin–orbit coupling, in PySCF (11 atoms): 1,578 s on 8 vCPUs (AMD EPYC).", "ωB97X-D3(BJ) relaxations of a neutral species, with its vibrations, and its single points in four functionals and with spin–orbit coupling, and its ions at that structure, its Hartree–Fock orbitals and its dipole in small fields, in PySCF (10 atoms): 519 s on 4 vCPUs (AMD EPYC).", "ωB97X-D3(BJ) relaxations of a cation, with its vibrations, and its single points in four functionals and with spin–orbit coupling, in PySCF (10 atoms): 537 s on 4 vCPUs (AMD EPYC).", "ωB97X-D3(BJ) relaxations of an anion, with its vibrations, and its single points in four functionals and with spin–orbit coupling, in PySCF (10 atoms): 441 s on 4 vCPUs (AMD EPYC).", "a repeat of two charges' ωB97M-V single points, for the orbital between them, in PySCF, 2 runs (21 atoms): 449 to 475 s each on 16 vCPUs (Intel Xeon)."]}